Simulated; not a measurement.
{"formula": "FeSb2Se4", "space_group": "C2/m", "property": "shifts of the vibrations at Γ with pressure", "method": {"name": "harmonic modes at Γ, from force constants by displacements in r²SCAN+rVV10, in cells with 2% less and more volume, with the shape and atoms relaxed, in the same magnetic order", "program": "The DFT code, with our own scripts for the modes and their slopes", "known_error": "We haven't tested a magnet's slopes against measurement, but in 14 insulators without moments, half of 62 measured slopes, all under 10 cm⁻¹ per GPa, were met within 0.4."}, "notes": ["A Grüneisen parameter is −d ln ν/d ln V, and a slope is that times the frequency over the bulk modulus, both at zero pressure and 0 K.", "Under 50 cm⁻¹ neither a Grüneisen parameter nor a slope counts as a value, since a small error in the forces can change them much.", "In our tests, two codes' Grüneisen parameters differed by up to 0.15 for lines above 170 cm⁻¹, and mostly by up to 0.4 for those from 90 to 150, and none under 90 was compared. For a line near 90 cm⁻¹ that pressure softens fast, they were −5.9 and −4.4.", "Polar modes are taken at their transverse frequencies.", "The cell's angles change too, so the axes' changes needn't add up to the volume's.", "The values leave out spin–orbit coupling.", "The remaining notes are on the crystal's structure and ground state.", "Without a U, the gap in r²SCAN+rVV10 of a compound with moments on an open d shell can be several times too narrow.", "r²SCAN+rVV10 can choose the wrong magnetic order, or give one to a crystal that really has none."], "caution": "Some of these results are doubtful; see the notes after them.", "values": {"highest_mode_slope_cm-1_per_GPa": 5.2, "highest_mode_gruneisen_parameter": 0.59, "least_gruneisen_parameter_of_modes_from_50_cm-1": -0.63, "modes": [{"frequency_cm-1": 8, "symmetry": "Au", "allowed_in": "infrared", "gruneisen_parameter": null, "slope_cm-1_per_GPa": null, "kinetic_energy_and_motion": "Se 48%, Sb 43%"}, {"frequency_cm-1": 26, "symmetry": "Bu", "allowed_in": "infrared", "gruneisen_parameter": null, "slope_cm-1_per_GPa": null, "kinetic_energy_and_motion": "Se 52%, Sb 36%"}, {"frequency_cm-1": 34, "symmetry": "Bg", "allowed_in": "Raman", "gruneisen_parameter": null, "slope_cm-1_per_GPa": null, "kinetic_energy_and_motion": "Sb 88%"}, {"frequency_cm-1": 45, "symmetry": "Bu", "allowed_in": "infrared", "gruneisen_parameter": null, "slope_cm-1_per_GPa": null, "kinetic_energy_and_motion": "Se 52%, Sb 40%"}, {"frequency_cm-1": 53, "symmetry": "Bg", "allowed_in": "Raman", "gruneisen_parameter": 2.1, "slope_cm-1_per_GPa": 4.2, "kinetic_energy_and_motion": "Sb 89%"}, {"frequency_cm-1": 64, "symmetry": "Ag", "allowed_in": "Raman", "gruneisen_parameter": -0.1, "slope_cm-1_per_GPa": -0.2, "kinetic_energy_and_motion": "Sb 68%, Se 32%"}, {"frequency_cm-1": 64, "symmetry": "Au", "allowed_in": "infrared", "gruneisen_parameter": 0.7, "slope_cm-1_per_GPa": 1.6, "kinetic_energy_and_motion": "Se 49%, Sb 48%; stretches Sb–Se"}, {"frequency_cm-1": 71, "symmetry": "Ag", "allowed_in": "Raman", "gruneisen_parameter": 0.9, "slope_cm-1_per_GPa": 2.3, "kinetic_energy_and_motion": "Sb 55%, Se 45%"}, {"frequency_cm-1": 73, "symmetry": "Au", "allowed_in": "infrared", "gruneisen_parameter": 1.1, "slope_cm-1_per_GPa": 3.0, "kinetic_energy_and_motion": "Sb 58%, Se 38%; stretches Sb–Se"}, {"frequency_cm-1": 76, "symmetry": "Bu", "allowed_in": "infrared", "gruneisen_parameter": 0.3, "slope_cm-1_per_GPa": 0.9, "kinetic_energy_and_motion": "Se 49%, Sb 26%, Fe 25%"}, {"frequency_cm-1": 82, "symmetry": "Ag", "allowed_in": "Raman", "gruneisen_parameter": 1.4, "slope_cm-1_per_GPa": 4.2, "kinetic_energy_and_motion": "Sb 51%, Se 49%"}, {"frequency_cm-1": 83, "symmetry": "Bu", "allowed_in": "infrared", "gruneisen_parameter": 1.1, "slope_cm-1_per_GPa": 3.5, "kinetic_energy_and_motion": "Se 42%, Sb 35%, Fe 24%"}, {"frequency_cm-1": 93, "symmetry": "Ag", "allowed_in": "Raman", "gruneisen_parameter": 1.4, "slope_cm-1_per_GPa": 5.0, "kinetic_energy_and_motion": "Sb 60%, Se 40%"}, {"frequency_cm-1": 95, "symmetry": "Bg", "allowed_in": "Raman", "gruneisen_parameter": -0.6, "slope_cm-1_per_GPa": -2.2, "kinetic_energy_and_motion": "Se 99%; stretches Sb–Se"}, {"frequency_cm-1": 99, "symmetry": "Ag", "allowed_in": "Raman", "gruneisen_parameter": 1.2, "slope_cm-1_per_GPa": 4.5, "kinetic_energy_and_motion": "Se 82%, Sb 18%"}, {"frequency_cm-1": 106, "symmetry": "Au", "allowed_in": "infrared", "gruneisen_parameter": 0.1, "slope_cm-1_per_GPa": 0.6, "kinetic_energy_and_motion": "Fe 69%, Se 31%; stretches Fe–Se"}, {"frequency_cm-1": 108, "symmetry": "Bu", "allowed_in": "infrared", "gruneisen_parameter": 0.6, "slope_cm-1_per_GPa": 2.2, "kinetic_energy_and_motion": "Fe 71%, Se 27%; stretches Fe–Se"}, {"frequency_cm-1": 111, "symmetry": "Bg", "allowed_in": "Raman", "gruneisen_parameter": 0.6, "slope_cm-1_per_GPa": 2.5, "kinetic_energy_and_motion": "Se 99%; stretches Sb–Se"}, {"frequency_cm-1": 117, "symmetry": "Au", "allowed_in": "infrared", "gruneisen_parameter": 0.5, "slope_cm-1_per_GPa": 2.2, "kinetic_energy_and_motion": "Se 50%, Fe 49%; stretches Fe–Se and Sb–Se"}, {"frequency_cm-1": 117, "symmetry": "Ag", "allowed_in": "Raman", "gruneisen_parameter": 1.8, "slope_cm-1_per_GPa": 7.8, "kinetic_energy_and_motion": "Se 87%"}, {"frequency_cm-1": 123, "symmetry": "Bu", "allowed_in": "infrared", "gruneisen_parameter": 1.0, "slope_cm-1_per_GPa": 4.5, "kinetic_energy_and_motion": "Fe 56%, Se 38%; stretches Fe–Se"}, {"frequency_cm-1": 130, "symmetry": "Bu", "allowed_in": "infrared", "gruneisen_parameter": 0.7, "slope_cm-1_per_GPa": 3.2, "kinetic_energy_and_motion": "Se 64%, Fe 21%"}, {"frequency_cm-1": 137, "symmetry": "Bg", "allowed_in": "Raman", "gruneisen_parameter": 0.4, "slope_cm-1_per_GPa": 2.0, "kinetic_energy_and_motion": "Se 89%; stretches Sb–Se"}, {"frequency_cm-1": 138, "symmetry": "Bu", "allowed_in": "infrared", "gruneisen_parameter": 1.1, "slope_cm-1_per_GPa": 5.6, "kinetic_energy_and_motion": "Se 69%, Sb 17%"}, {"frequency_cm-1": 142, "symmetry": "Bg", "allowed_in": "Raman", "gruneisen_parameter": 0.7, "slope_cm-1_per_GPa": 3.7, "kinetic_energy_and_motion": "Se 90%; stretches Sb–Se"}, {"frequency_cm-1": 149, "symmetry": "Au", "allowed_in": "infrared", "gruneisen_parameter": 0.6, "slope_cm-1_per_GPa": 3.1, "kinetic_energy_and_motion": "Se 75%, Fe 20%; stretches Fe–Se and Sb–Se"}, {"frequency_cm-1": 153, "symmetry": "Ag", "allowed_in": "Raman", "gruneisen_parameter": 0.2, "slope_cm-1_per_GPa": 1.2, "kinetic_energy_and_motion": "Se 99%"}, {"frequency_cm-1": 160, "symmetry": "Au", "allowed_in": "infrared", "gruneisen_parameter": 1.0, "slope_cm-1_per_GPa": 5.7, "kinetic_energy_and_motion": "Se 58%, Fe 38%; stretches Fe–Se"}, {"frequency_cm-1": 161, "symmetry": "Ag", "allowed_in": "Raman", "gruneisen_parameter": 0.6, "slope_cm-1_per_GPa": 3.3, "kinetic_energy_and_motion": "Se 99%"}, {"frequency_cm-1": 164, "symmetry": "Bu", "allowed_in": "infrared", "gruneisen_parameter": 0.1, "slope_cm-1_per_GPa": 0.8, "kinetic_energy_and_motion": "Se 66%, Fe 19%, Sb 15%"}, {"frequency_cm-1": 173, "symmetry": "Bu", "allowed_in": "infrared", "gruneisen_parameter": -0.08, "slope_cm-1_per_GPa": -0.5, "kinetic_energy_and_motion": "Se 61%, Sb 30%; stretches Sb–Se"}, {"frequency_cm-1": 179, "symmetry": "Ag", "allowed_in": "Raman", "gruneisen_parameter": -0.23, "slope_cm-1_per_GPa": -1.6, "kinetic_energy_and_motion": "Se 70%, Sb 30%; stretches Sb–Se"}, {"frequency_cm-1": 189, "symmetry": "Ag", "allowed_in": "Raman", "gruneisen_parameter": -0.28, "slope_cm-1_per_GPa": -2.0, "kinetic_energy_and_motion": "Se 72%, Sb 28%; stretches Sb–Se"}, {"frequency_cm-1": 191, "symmetry": "Ag", "allowed_in": "Raman", "gruneisen_parameter": -0.41, "slope_cm-1_per_GPa": -2.9, "kinetic_energy_and_motion": "Se 55%, Sb 45%; stretches Sb–Se"}, {"frequency_cm-1": 199, "symmetry": "Bu", "allowed_in": "infrared", "gruneisen_parameter": -0.09, "slope_cm-1_per_GPa": -0.7, "kinetic_energy_and_motion": "Se 39%, Fe 35%, Sb 26%; stretches Fe–Se and Sb–Se"}, {"frequency_cm-1": 206, "symmetry": "Ag", "allowed_in": "Raman", "gruneisen_parameter": -0.38, "slope_cm-1_per_GPa": -2.9, "kinetic_energy_and_motion": "Se 68%, Sb 32%; stretches Sb–Se"}, {"frequency_cm-1": 207, "symmetry": "Bu", "allowed_in": "infrared", "gruneisen_parameter": -0.63, "slope_cm-1_per_GPa": -4.9, "kinetic_energy_and_motion": "Se 52%, Sb 31%, Fe 17%; stretches Sb–Se"}, {"frequency_cm-1": 218, "symmetry": "Bu", "allowed_in": "infrared", "gruneisen_parameter": -0.06, "slope_cm-1_per_GPa": -0.5, "kinetic_energy_and_motion": "Se 52%, Sb 34%; stretches Sb–Se"}, {"frequency_cm-1": 236, "symmetry": "Bu", "allowed_in": "infrared", "gruneisen_parameter": 0.59, "slope_cm-1_per_GPa": 5.2, "kinetic_energy_and_motion": "Fe 55%, Se 35%; stretches Fe–Se"}], "bulk_modulus_GPa": 27, "percent_change_of_axes_for_1_percent_of_volume": {"a": 0.2, "b": 0.1, "c": 0.63}}, "structure": {"cell": {"a": 12.862, "b": 3.981, "c": 15.284, "beta": 115.06}, "sites": [["Fe", "2a", 0, 0, 0], ["Fe", "2d", 0, 0.5, 0.5], ["Sb", "4i", 0.1472, 0, 0.3767], ["Sb", "4i", 0.2225, 0, 0.8689], ["Se", "4i", 0.153, 0, 0.5512], ["Se", "4i", 0.1551, 0, 0.1693], ["Se", "4i", 0.3877, 0, 0.0438], ["Se", "4i", 0.4861, 0, 0.3264]], "relaxed_in": "r²SCAN+rVV10", "starting_structure": "a calculated one from the Open Quantum Materials Database"}, "ground_state": {"method": "r²SCAN+rVV10", "program": "dft", "energy_above_hull_meV_per_atom": 39, "magnetic_order": "antiferromagnetic"}, "notes_on_the_results": {"notes": ["The lowest frequency is too near zero to tell whether the crystal would distort, since for such a vibration a real one under 20 cm⁻¹ can't be told from an imaginary one.", "In its harmonic spectrum, by frozen waves, a mode at Γ or on the zone's boundary is too soft, beside the calculation's noise, to be sure of its frequency or that it's real."]}, "run_times": {"this_property": ["r²SCAN+rVV10 relaxation in a fixed cell, 9 runs (28 atoms, 60 k-points, spin-polarised): from 65 s (3 steps) to 4.0 min (6 steps) on 16 vCPUs (AMD EPYC), summing to 22 min.", "r²SCAN+rVV10 finite-difference Γ-point phonons with their ground state, 3 runs (28 atoms, 60 k-points, spin-polarised): 42 min to 3.5 h each on 16 vCPUs, summing to 5.0 h.", "Together these used 85 vCPU-hours."]}}